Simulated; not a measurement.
{"formula": "S8O", "space_group": "Pca2_1", "property": "band gap", "method": {"name": "HSE06, without phonons or spin–orbit coupling, but for the values that name the coupling", "program": "dft", "known_error": ""}, "notes": ["HSE06's band edges were sought on its k-mesh, at points where the ground state's bands lie at or near their edges, and where its own levels pointed to a narrower gap. So a place that symmetry doesn't fix is usually taken from those bands, and is only rough.", "Coordinates of k are in the reciprocal axes of the conventional cell."], "structure": {"cell": {"a": 13.177, "b": 8.01, "c": 7.91}, "sites": [["S", "4a", 0.0214, 0.0275, 0], ["S", "4a", 0.0311, 0.5342, 0.4914], ["S", "4a", 0.0915, 0.1406, 0.5696], ["S", "4a", 0.093, 0.3235, 0.3882], ["S", "4a", 0.121, 0.4524, 0.9201], ["S", "4a", 0.1457, 0.986, 0.1382], ["S", "4a", 0.2043, 0.5668, 0.0969], ["S", "4a", 0.2353, 0.8135, 0.9755], ["O", "4a", 0.1809, 0.8092, 0.8117]], "relaxed_in": "r²SCAN+rVV10", "starting_structure": "a measured one from the Crystallography Open Database"}, "values": {"band_gap_eV": 3.19, "gap_type": "indirect", "valence_top_at": "near k = (0, 0.5, 0.42)", "conduction_bottom_at": "Γ", "least_direct_gap_eV": 3.29, "least_direct_gap_at": "near k = (0.17, 0, 0)", "band_gap_with_spin_orbit_eV": 3.19}, "ground_state": {"method": "r²SCAN+rVV10", "program": "dft", "energy_above_hull_meV_per_atom": 48, "band_gap_eV": 2.43, "magnetic_order": "none"}, "notes_on_the_results": {"notes": ["Spin–orbit coupling doesn't change the gap in r²SCAN on this structure, and so is taken not to change HSE06's."]}, "run_times": {"this_property": ["HSE06 single point with band energies (36 atoms, 8 k-points, bands at 7 k-points): 55 s on 32 vCPUs (Intel Xeon).", "r²SCAN single point, 2 runs (36 atoms): 27 s (18 k-points) and 41 s (75 k-points) on 4 vCPUs.", "r²SCAN single point with band energies, 3 runs (36 atoms, 18 k-points): from 67 s (bands at 15 k-points) to 75 s (bands at 13 k-points) on 4 vCPUs (Intel Xeon), summing to 3.5 min.", "r²SCAN+SOC single point with band energies (36 atoms, 18 k-points, with a search for the band edges over many further k-points): 5.6 min on 16 vCPUs (Intel Xeon).", "Together these used 2.3 vCPU-hours.", "Of these, the runs added for a study of the band edges with spin–orbit coupling (methods run: r²SCAN, r²SCAN+SOC) used 1.8 vCPU-hours.", "A calculation may also rest on runs that weren't added for it."]}}